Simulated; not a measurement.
{"formula": "Mn3In2O8", "space_group": "P-1", "property": "magnetic moments under pressure", "method": {"name": "r²SCAN+U (U = 1.7 eV on Mn), from cells of slightly less and more volume with the shape and atoms relaxed, at 0 K", "program": "dft", "known_error": "In our tests of r²SCAN on three strongly magnetic metals, the net moment's fall with pressure was within 12% of the measured one in two of them, but three times too small in YFe₂, and in 29 crystals whose d ln m/d ln V was 1 or more, another meta-GGA found no magnetic order in half, and typically differed by a factor of two in the rest."}, "notes": ["The remaining notes are on the crystal's structure and ground state.", "r²SCAN+U can choose the wrong magnetic order, or give one to a crystal that really has none.", "With a U, an order of the d orbitals can distort a crystal far more than it really does."], "caution": "Some of these results are doubtful; see the notes after them.", "structure": {"cell": {"a": 4.944, "b": 5.998, "c": 6.004, "alpha": 117.53, "beta": 91.83, "gamma": 106.84}, "sites": [["Mn", "1a", 0, 0, 0], ["Mn", "2i", 0.4992, 0.996, 0.7397], ["In", "2i", 0.1569, 0.4433, 0.7237], ["O", "2i", 0.1081, 0.7658, 0.1042], ["O", "2i", 0.1199, 0.7589, 0.6443], ["O", "2i", 0.4059, 0.203, 0.0974], ["O", "2i", 0.413, 0.2024, 0.6011]], "relaxed_in": "r²SCAN+U (U = 1.7 eV on Mn)", "starting_structure": "a calculated one from the Alexandria database"}, "values": {"log_moment_slope_with_log_volume": 0.33, "hydrostatic_bulk_modulus_GPa": 159}, "ground_state": {"method": "r²SCAN+U", "program": "dft", "energy_above_hull_meV_per_atom": 59, "magnetic_order": "ferrimagnetic", "kind_of_order_is_decided_in_this_method": false}, "notes_on_the_results": {"notes": ["With 2% less and more volume (steps of 0.02 in ln V), and the shape and atoms relaxed, in the same magnetic order, the pressure changes by +3.40 and −2.97 GPa, which is a bulk modulus of 159 GPa. Each 1% of volume changes a by 0.31%, b by 0.28% and c by 0.33%, and the angles too.", "The integral of the spin density's size, which is 0.90 μB per atom, changes by −0.67% when squeezed and by +0.67% when stretched, so d ln m/d ln V is 0.33. The net moment doesn't change.", "Its elastic constants didn't settle whether the structure is mechanically stable, and these results are for it with its symmetry kept.", "The remaining notes are on the crystal's structure and ground state.", "Started from a learned potential's guess instead, DFT relaxes the crystal into another form, with space group C2/m and 12.04 Å³ per atom, which is 18 meV per atom lower, and which the energy above the hull doesn't count.", "The magnetic order is undecided, since the lowest states are too close to rank with confidence.", "The crystal comes out as a metal with its U, which suits insulators: a U favours moments, and an order of charges or orbitals that would open a gap can be missed.", "Another order lies too close to the ground state for the kind of order to be decided.", "r²SCAN+U can leave a compound of trivalent Mn without a gap, and in another magnetic order, where the real one is an insulating antiferromagnet.", "The search for its ground state included starts in which octahedra of Mn had been given a Jahn–Teller distortion. Other distortions weren't searched for, so the crystal may be unstable against one.", "Its competing phases had fewer starts in their searches, so one with Mn may have a lower state too, which would raise the energy above the hull."]}, "run_times": {"this_property": ["r²SCAN+U relaxation in a fixed cell, 11 runs (13 atoms, 630 k-points, spin-polarised): from 70 s (1 step) to 4.9 min (6 steps) on 16 vCPUs (Intel Xeon), summing to 30 min."]}}